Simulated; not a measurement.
{"material": "amorphous Fe₅₆Ni₂₀Nb₁₆Co₈", "nominal_atomic_percent": {"Co": 8.0, "Fe": 56.0, "Nb": 16.0, "Ni": 20.0}, "how_its_cells_were_made": "The learned potential PET-OMat-S 1.0 cooled 4 melts of about 100 atoms (starting temperature 1600 to 2000 K) at 14 to 46 K/ps, with its pressure corrected to DFT's, to 45% of their starting temperature, and then to 300 K in a few ps. VASP, in r²SCAN at one k-point, with collinear spin from a ferromagnetic start, then relaxed each glass's atoms and volume at 0 K. So fast a quench leaves more disorder than a real glass has, and the composition may really crystallise or unmix.", "cell": "Number 2 of 4. One cell's values scatter about the glass's.", "atoms_in_the_cell": {"Co": 8, "Fe": 56, "Nb": 16, "Ni": 20}, "structure": {"method": "A learned potential's quench, relaxed in r²SCAN by VASP.", "cubic_cell_side_angstrom": 10.797, "positions_angstrom": {"Co": [[2.87, 4.45, 1.4], [7.83, 4.2, 6.11], [0.59, 5.0, 0.87], [9.09, 4.98, 0.22], [4.4, 2.04, 8.25], [3.84, 4.87, 8.0], [10.41, 4.27, 6.88], [4.22, 0.47, 3.22]], "Fe": [[1.87, 5.39, 6.89], [6.55, 1.11, 8.47], [9.96, 8.33, 5.8], [8.93, 6.18, 5.84], [3.06, 5.43, 4.84], [1.69, 8.75, 1.81], [5.84, 8.85, 7.02], [4.54, 10.34, 8.22], [6.37, 7.93, 2.95], [6.67, 6.37, 6.76], [5.42, 9.65, 4.43], [8.55, 1.56, 5.16], [7.15, 6.04, 4.32], [5.76, 9.8, 1.34], [8.06, 7.01, 10.33], [4.79, 0.73, 6.02], [5.96, 2.53, 10.42], [1.0, 4.09, 3.0], [7.47, 8.36, 5.27], [6.05, 1.5, 1.94], [2.79, 7.91, 4.27], [8.57, 10.7, 8.83], [10.78, 8.89, 8.06], [5.31, 4.0, 1.38], [8.27, 2.79, 9.91], [2.34, 9.47, 8.04], [2.69, 0.73, 9.68], [6.26, 2.51, 6.19], [2.58, 1.28, 4.95], [3.98, 8.32, 2.22], [3.85, 2.03, 1.04], [1.96, 7.22, 8.75], [1.49, 3.49, 5.27], [9.73, 3.65, 4.67], [10.43, 3.89, 9.47], [5.34, 4.83, 5.5], [8.53, 5.27, 8.43], [6.64, 9.33, 9.64], [7.44, 10.13, 3.15], [9.38, 5.05, 2.75], [7.74, 0.43, 0.4], [0.44, 0.51, 8.39], [2.16, 1.98, 2.62], [2.15, 10.25, 3.49], [3.46, 9.61, 5.84], [10.63, 6.48, 7.53], [8.89, 7.67, 3.48], [3.72, 3.2, 6.34], [1.18, 0.6, 1.07], [0.97, 10.2, 5.83], [1.55, 2.79, 0.08], [8.46, 1.45, 2.78], [5.07, 7.34, 4.97], [7.19, 10.72, 6.37], [3.33, 10.51, 1.21], [2.57, 0.86, 7.18]], "Nb": [[1.71, 3.01, 8.09], [8.35, 8.07, 7.89], [6.17, 4.04, 8.26], [0.36, 6.03, 4.67], [4.67, 5.9, 2.8], [3.95, 8.7, 10.12], [7.09, 3.59, 3.69], [10.29, 7.2, 1.49], [0.12, 1.33, 3.85], [8.83, 2.35, 7.57], [3.92, 7.18, 7.16], [4.2, 5.79, 10.35], [4.23, 3.06, 3.74], [9.91, 10.13, 1.87], [10.08, 2.69, 1.37], [1.0, 9.28, 10.33]], "Ni": [[5.84, 7.38, 0.58], [2.06, 6.93, 0.36], [0.44, 8.48, 3.8], [7.62, 3.41, 1.31], [5.99, 6.89, 8.93], [10.56, 6.7, 9.84], [6.34, 1.18, 4.26], [10.09, 0.96, 10.35], [9.37, 9.04, 10.26], [3.65, 3.41, 9.96], [7.37, 5.95, 1.87], [1.79, 5.04, 9.58], [7.89, 8.61, 1.26], [9.57, 10.63, 6.73], [6.74, 4.99, 10.47], [1.51, 7.86, 6.27], [9.39, 10.1, 4.4], [0.19, 1.79, 6.31], [5.06, 0.4, 10.4], [1.94, 6.4, 2.65]]}}, "density": {"method": "The volume that VASP's r²SCAN gave after the learned potential's quench.", "known_error": "Against 31 measured amorphous metals it was 3% high on average, and its root-mean-square error in a change was 9%.", "g_per_cm3": 8.26}}